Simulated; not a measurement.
{"material": "amorphous SiO₂/largely crystalline HfO₂ with an oxide layer of 75% Ba and 25% Yb", "family": "dipole layers between amorphous silica and largely crystalline hafnia", "design": {"dopant": "Yb", "codopant": "Ba", "share": 75}, "added_cations_1e14_per_cm2": {"Ba": 5.44, "Yb": 1.81}, "method": "Learned potentials made this structure. NEP89 quenched the two films, and PET-MAD relaxed them, and then, with every mass set to 25 u, melted the middle of the stack at 5000 K, held it at 3200 K for 4.5 ps, cooled it to 1400 K in 9 ps and then to 100 K, and relaxed it. r²SCAN in VASP at 420 eV (PAW, Γ point, dipole correction) then relaxed it for up to 12 steps, towards 0.12 eV/Å. Atoms tagged 0 stayed where the potentials put them, and those tagged 2 moved as one body. A threshold shift is the vacuum step of a blank, which is the same stack with a layer of HfO₂, less this stack's. The learned potential is poor for open 4f shells, so it melted Lu in place of Yb, and only the DFT relaxation tells the two apart. There Yb is trivalent, with its 4f electrons held in the core, so their levels are left out of the gap. Our DFT code has no PAW file of Eu, Gd or Yb with 4f in the core, so VASP calculated these cells. The undoped ones are our DFT code's.", "check_against_measurements": "This method missed its check: for six elements, differences between mean shifts were 0.32 V off, where 0.25 was allowed and predicting no change gives 0.44. That supports a large change's direction, and not its size. The other quantities are unchecked. No measured shift was compared for Ba. No measured shift was compared for Yb.", "limits": "There is no silicon channel, gate metal or fixed charge, and the layer was put at the interface by hand. The potentials have no explicit long-range electrostatics. PET-MAD's energies favour large dipoles more than r²SCAN's do, so it probably exaggerates differences between layers. The slab's free faces can set its gap. The melt's height is fixed by an assumed volume for each oxide, which the added thickness mostly repeats.", "note": "This is one small glass. Its step scatters from glass to glass by 0.6 to 1.2 V, depending on the layer, so only the mean of many is a prediction. A state's shares are of its weight inside VASP's PAW spheres, and another division would give other shares.", "zero_of_the_shifts": "The blank only adds HfO₂ to HfO₂, which should shift nothing, yet its vacuum step lies 0.26 ± 0.05 V from that of the stack with no layer, for an unknown cause. So the zero of these shifts is unsure by about that much, and those from the blank were mostly more negative than the measured ones.", "threshold_shift_of_all_cells_V": {"mean": -1.179, "standard_error": 0.086, "cells": 127, "mean_from_the_stack_with_no_layer": -0.911}, "r2SCAN": {"vacuum_step_hafnia_less_silica_eV": -0.155, "slab_gap_eV": 3.621, "highest_filled_state_shares": {"O": 0.94, "Si": 0.0, "Hf": 0.02, "Ba": 0.03, "Yb": 0.0}, "lowest_empty_state_shares": {"O": 0.17, "Si": 0.01, "Hf": 0.71, "Ba": 0.1, "Yb": 0.01}, "threshold_shift_V": -1.437, "largest_force_left_eV_per_angstrom": 0.087, "dopants": {"Ba": {"effective_coordination_number": 5.6, "oxygen_bond_angstrom": 2.735, "share_of_its_oxygens_on_Si": 0.47, "share_of_its_oxygens_on_Hf": 0.57}, "Yb": {"effective_coordination_number": 5.11, "oxygen_bond_angstrom": 2.169, "share_of_its_oxygens_on_Si": 0.55, "share_of_its_oxygens_on_Hf": 0.64}}, "Si_O_Si_bridges": 43, "oxygens_on_one_Si": 11, "O_O_bonds": 0}, "structure_from_the_learned_potentials": {"cell_angstrom": [10.5, 10.5, 29.0], "elements": "O O O Si O Si O Si O O O Si Si O Si O Si O O Si O O O Si Si O O O Si Si O Si O Si O Si O Si O Si O O Si O Si O O O O Si O O O O O O O O O O Si O Si O Si O O O O O Si O O O O O Hf O Hf Hf Hf Hf O O O O Hf O O Hf O O Hf O O Hf O O Hf O O O Hf O O O O Hf O Hf Hf O O O Hf O Hf O Hf O Hf O O Hf O O O O O O O O O O Hf Hf O Hf O Hf O O Hf O O O O O Ba Yb Ba O O Ba Ba Yb O O Ba O Ba", "tags": "00010110010111000001011011011100011010101001101101001010110000110101000111112111221121212222221222112111212122122211121211122221211211212212211211111111111111111", "positions_angstrom": [[5.747, 2.725, 7.373], [1.735, 3.892, 5.404], [0.318, 4.396, 7.55], [6.485, 2.812, 8.834], [6.294, 5.914, 7.233], [5.007, 3.003, 11.648], [2.006, 3.73, 9.577], [0.259, 4.372, 5.923], [9.318, 0.576, 5.142], [0.009, 5.438, 13.5], [5.131, 6.697, 5.137], [0.375, 8.071, 11.486], [0.905, 4.818, 9.033], [0.906, 2.038, 11.474], [8.843, 1.992, 5.802], [10.344, 5.91, 5.52], [7.461, 5.685, 8.335], [9.013, 8.357, 5.782], [1.593, 8.544, 7.506], [8.128, 0.549, 10.23], [6.5, 4.325, 5.182], [5.551, 8.827, 9.53], [0.528, 9.348, 12.369], [5.953, 2.95, 5.784], [1.595, 7.871, 8.952], [6.306, 7.803, 11.809], [3.918, 0.04, 8.369], [10.468, 5.06, 10.356], [0.525, 5.648, 11.9], [4.22, 8.972, 8.688], [9.634, 3.344, 5.313], [9.035, 6.769, 5.984], [1.346, 0.962, 8.175], [1.974, 3.129, 11.151], [5.732, 1.868, 12.545], [6.416, 5.857, 5.603], [0.395, 8.382, 9.867], [2.049, 9.017, 6.024], [7.139, 1.377, 9.218], [10.226, 0.905, 8.206], [7.149, 6.696, 9.601], [4.352, 7.884, 7.476], [3.193, 3.701, 6.132], [1.716, 6.25, 8.814], [6.812, 8.174, 10.339], [0.735, 9.336, 5.166], [3.017, 8.368, 9.63], [5.099, 4.453, 12.33], [9.304, 1.963, 7.372], [10.33, 2.421, 14.926], [8.743, 6.346, 7.557], [9.842, 10.011, 7.479], [1.819, 4.52, 12.024], [4.4, 3.028, 5.219], [7.882, 9.416, 10.237], [3.531, 5.275, 6.613], [5.504, 3.204, 10.064], [3.455, 2.55, 11.473], [7.236, 1.981, 5.467], [2.794, 10.474, 6.131], [9.833, 9.723, 5.879], [7.792, 6.409, 5.029], [0.501, 5.163, 15.034], [0.564, 1.041, 14.636], [3.943, 6.858, 6.239], [9.66, 0.792, 9.701], [7.516, 4.09, 8.652], [9.734, 6.95, 11.804], [2.828, 7.73, 5.426], [3.059, 2.506, 7.254], [2.815, 0.906, 7.484], [0.962, 3.594, 15.101], [0.46, 7.772, 17.83], [7.009, 3.75, 14.568], [7.254, 5.922, 16.77], [5.213, 6.924, 14.967], [0.466, 5.61, 23.541], [7.428, 3.102, 17.964], [7.831, 4.052, 16.316], [8.719, 1.547, 18.078], [2.216, 8.274, 22.436], [7.464, 5.61, 23.541], [9.679, 5.706, 18.934], [9.257, 0.359, 19.685], [7.466, 6.863, 21.957], [6.799, 1.158, 15.475], [9.215, 8.274, 22.439], [7.098, 0.285, 18.209], [7.463, 4.139, 22.153], [5.712, 3.023, 22.443], [0.464, 9.389, 22.153], [9.213, 4.462, 23.968], [7.466, 0.358, 23.547], [7.463, 1.612, 21.965], [7.606, 8.068, 18.119], [0.465, 0.357, 23.547], [5.719, 9.711, 23.968], [2.215, 4.46, 23.97], [7.421, 1.835, 13.67], [9.416, 0.068, 16.887], [7.467, 9.391, 22.15], [4.389, 5.707, 17.374], [7.615, 9.397, 19.617], [3.892, 8.295, 17.877], [5.71, 1.655, 23.919], [8.803, 7.984, 15.542], [2.213, 6.903, 23.908], [0.308, 4.026, 19.423], [5.714, 6.906, 23.911], [3.963, 5.61, 23.539], [9.079, 6.978, 17.256], [3.961, 4.137, 22.151], [9.213, 9.709, 23.971], [9.216, 1.653, 23.919], [0.618, 1.139, 20.007], [9.275, 8.268, 20.303], [5.188, 0.779, 16.785], [2.212, 1.65, 23.922], [0.454, 7.22, 19.823], [5.712, 4.465, 23.965], [8.004, 9.831, 15.749], [0.279, 2.296, 18.306], [5.73, 8.898, 20.235], [2.212, 3.02, 22.446], [0.464, 6.862, 21.956], [3.965, 6.863, 21.956], [2.217, 9.708, 23.966], [8.186, 1.179, 11.698], [9.217, 6.904, 23.913], [2.216, 8.117, 20.288], [4.394, 0.548, 18.633], [0.464, 1.61, 21.964], [1.869, 2.91, 20.276], [1.956, 10.444, 19.36], [9.213, 3.022, 22.445], [3.811, 9.413, 19.557], [3.962, 1.611, 21.964], [5.717, 8.274, 22.437], [9.43, 3.007, 20.356], [3.967, 0.358, 23.546], [3.969, 9.39, 22.152], [1.726, 6.008, 15.633], [5.653, 7.26, 16.818], [0.465, 4.137, 22.154], [4.689, 2.678, 16.737], [8.347, 10.466, 13.909], [9.622, 5.307, 15.955], [6.091, 9.19, 16.094], [4.284, 3.488, 18.984], [2.516, 6.629, 17.541], [4.018, 6.013, 10.726], [3.796, 0.135, 15.583], [1.611, 6.952, 11.717], [4.756, 9.276, 13.785], [7.727, 6.371, 13.501], [10.241, 0.751, 12.59], [9.295, 2.598, 16.189], [1.735, 5.555, 19.194], [1.517, 10.24, 16.65], [9.344, 2.627, 13.632], [4.131, 4.341, 14.896]]}, "structure_after_r2SCAN": {"cell_angstrom": [10.5, 10.5, 29.0], "elements": "O O O Si O Si O Si O O O Si Si O Si O Si O O Si O O O Si Si O O O Si Si O Si O Si O Si O Si O Si O O Si O Si O O O O Si O O O O O O O O O O Si O Si O Si O O O O O Si O O O O O Hf O Hf Hf Hf Hf O O O O Hf O O Hf O O Hf O O Hf O O Hf O O O Hf O O O O Hf O Hf Hf O O O Hf O Hf O Hf O Hf O O Hf O O O O O O O O O O Hf Hf O Hf O Hf O O Hf O O O O O Ba Yb Ba O O Ba Ba Yb O O Ba O Ba", "tags": "00010110010111000001011011011100011010101001101101001010110000110101000111112111221121212222221222112111212122122211121211122221211211212212211211111111111111111", "positions_angstrom": [[5.747, 2.725, 7.373], [1.735, 3.892, 5.404], [0.318, 4.396, 7.55], [6.502, 2.791, 8.814], [6.294, 5.914, 7.233], [4.968, 2.949, 11.572], [1.95, 3.724, 9.542], [0.259, 4.372, 5.923], [9.318, 0.576, 5.142], [-0.153, 5.319, 13.337], [5.131, 6.697, 5.137], [0.308, 8.1, 11.471], [0.881, 4.835, 9.019], [0.831, 2.077, 11.462], [8.843, 1.992, 5.802], [10.344, 5.91, 5.52], [7.461, 5.685, 8.335], [9.013, 8.357, 5.782], [1.593, 8.544, 7.506], [8.097, 0.526, 10.185], [6.5, 4.325, 5.182], [5.58, 8.854, 9.48], [0.472, 9.378, 12.355], [5.953, 2.95, 5.784], [1.59, 7.886, 8.961], [6.21, 7.76, 11.75], [3.918, 0.04, 8.369], [10.401, 5.074, 10.303], [0.441, 5.663, 11.83], [4.226, 8.974, 8.684], [9.634, 3.344, 5.313], [9.035, 6.769, 5.984], [1.346, 0.962, 8.175], [1.913, 3.149, 11.119], [5.616, 1.757, 12.434], [6.416, 5.857, 5.603], [0.388, 8.424, 9.851], [2.049, 9.017, 6.024], [7.15, 1.338, 9.125], [10.226, 0.905, 8.206], [7.146, 6.694, 9.585], [4.352, 7.884, 7.476], [3.193, 3.701, 6.132], [1.698, 6.264, 8.815], [6.797, 8.161, 10.32], [0.735, 9.336, 5.166], [3.026, 8.369, 9.63], [5.133, 4.4, 12.246], [9.304, 1.963, 7.372], [10.146, 2.362, 14.917], [8.743, 6.346, 7.557], [9.842, 10.011, 7.479], [1.791, 4.565, 11.958], [4.4, 3.028, 5.219], [7.879, 9.393, 10.241], [3.531, 5.275, 6.613], [5.486, 3.14, 10.008], [3.398, 2.576, 11.407], [7.236, 1.981, 5.467], [2.794, 10.474, 6.131], [9.833, 9.723, 5.879], [7.792, 6.409, 5.029], [0.306, 5.1, 14.888], [0.43, 1.023, 14.561], [3.943, 6.858, 6.239], [9.646, 0.768, 9.695], [7.516, 4.09, 8.652], [9.66, 6.985, 11.737], [2.828, 7.73, 5.426], [3.059, 2.506, 7.254], [2.815, 0.906, 7.484], [0.772, 3.543, 15.07], [0.238, 7.499, 17.552], [6.776, 3.563, 14.511], [7.04, 5.78, 16.552], [5.059, 6.752, 14.692], [0.254, 5.191, 23.126], [7.059, 2.899, 17.803], [7.587, 3.902, 16.235], [8.452, 1.417, 18.012], [2.005, 7.855, 22.021], [7.253, 5.191, 23.126], [9.493, 5.357, 18.605], [9.098, 0.016, 19.421], [7.255, 6.444, 21.542], [6.518, 0.931, 15.273], [9.003, 7.854, 22.024], [6.895, 0.099, 18.012], [7.252, 3.72, 21.738], [5.5, 2.604, 22.028], [0.253, 8.97, 21.738], [9.002, 4.043, 23.553], [7.255, -0.061, 23.132], [7.251, 1.193, 21.55], [7.383, 7.928, 17.794], [0.254, -0.062, 23.132], [5.508, 9.292, 23.554], [2.003, 4.041, 23.556], [7.268, 1.723, 13.599], [9.18, -0.013, 16.715], [7.256, 8.972, 21.735], [4.199, 5.496, 17.063], [7.417, 9.155, 19.355], [3.753, 8.078, 17.578], [5.498, 1.236, 23.505], [8.642, 7.879, 15.335], [2.002, 6.484, 23.494], [0.153, 3.689, 19.172], [5.503, 6.486, 23.496], [3.752, 5.191, 23.124], [8.856, 6.814, 17.007], [3.75, 3.718, 21.736], [9.001, 9.29, 23.556], [9.005, 1.234, 23.505], [0.476, 0.759, 19.588], [9.044, 7.893, 19.919], [4.909, 0.532, 16.573], [2.001, 1.231, 23.507], [0.225, 6.857, 19.477], [5.501, 4.045, 23.55], [7.797, 9.704, 15.612], [0.132, 2.007, 18.019], [5.531, 8.55, 19.885], [2.001, 2.601, 22.031], [0.253, 6.443, 21.541], [3.754, 6.444, 21.541], [2.006, 9.289, 23.552], [8.094, 1.196, 11.626], [9.006, 6.484, 23.498], [2.029, 7.732, 19.873], [4.242, 0.312, 18.461], [0.253, 1.191, 21.549], [1.703, 2.525, 19.939], [1.764, 10.057, 18.899], [9.001, 2.603, 22.03], [3.628, 9.147, 19.266], [3.75, 1.192, 21.549], [5.506, 7.855, 22.022], [9.134, 2.625, 19.909], [3.756, -0.062, 23.132], [3.758, 8.971, 21.738], [1.531, 5.99, 15.413], [5.445, 7.096, 16.556], [0.253, 3.718, 21.739], [4.369, 2.407, 16.473], [8.287, 10.419, 13.819], [9.377, 5.212, 15.712], [5.869, 9.014, 15.867], [4.104, 3.294, 18.698], [2.366, 6.437, 17.359], [3.971, 6.017, 10.802], [3.52, -0.154, 15.407], [1.539, 6.974, 11.704], [4.578, 9.127, 13.588], [7.535, 6.145, 13.398], [10.121, 0.771, 12.547], [9.062, 2.51, 16.144], [1.542, 5.191, 18.864], [1.181, 9.779, 16.236], [9.17, 2.578, 13.611], [3.902, 4.154, 14.723]]}, "run_times": ["melt and quench of 2 cells with the learned potential PET-MAD, 64 runs (161 atoms): 2,278 to 5,481 s each on 4 vCPUs (AMD EPYC, Intel Xeon).", "r²SCAN relaxation in VASP, 127 runs (161 atoms): 1,347 to 9,140 s each on 16 vCPUs (AMD EPYC, Intel Xeon).", "HSE06 single point in VASP, 4 runs (161 atoms): 1,898 to 2,344 s each on 16 vCPUs (AMD EPYC)."]}